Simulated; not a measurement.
{"formula": "La2CrN3", "space_group": "Immm", "property": "orbital make-up of the electronic states", "method": {"name": "r²SCAN, with Löwdin's projections of the states", "program": "our DFT code", "known_error": "In our tests on 61 crystals, our DFT code and VASP agreed within 0.05 eV on a centre and 1 point on a share nine times in ten, but another choice of orbitals often changes a share by 10 to 60% of itself, and typically moves a centre by 0.1 eV, or by 0.3 for an early metal's d and 0.7 for a metal's p."}, "notes": ["Our DFT code projects the states on free atoms' orbitals, made orthogonal by Löwdin's method, and our own script averages over energy, so counts and shares are approximate.", "A shell's centre is the mean energy of the middle 80% of its filled states, over all its element's atoms, and its marks are the means around their 10% and 90% points. Its count includes its share of the bonds, so a formally empty shell has one too.", "What a shell has below the lowest energy that is counted, as in the 2s bands of N, O and F, is left out, so its count can be short.", "Energies are from the Fermi level, and states are counted down to −12 eV. A shell may have gaps between its marks, so its centre is a mean and needn't be a level. Weight in a distant band can pull a mark far out, and the centre too.", "Densities of states are of both spins, and are converged to about 5%, except beside narrow peaks and in dips. Those at the Fermi level are averaged over about 0.1 eV, so beside a steep edge they take in its tail.", "The rest of the states lies in shells that aren't named, such as most elements' outer s, or in no orbital, as between the atoms. Most metals' empty p shells aren't projected on, so their neighbours' counts and shares take in part of that weight.", "The d shell of La is wide enough to take in part of the neighbours' states, so its weight in the filled states and at the Fermi level can be too high.", "The f shell of La is empty in the free atom, so its count is mixed in from other states, and its weight in the filled states and at the Fermi level depends much on the projection.", "The remaining notes are on the crystal's structure and ground state.", "r²SCAN can give a metal moments that are too large, or that the real one lacks, and can choose the wrong order."], "caution": "The crystal's structure or ground state is in some doubt; see the notes after the results.", "values": {"filled_shells": {"La 5d": {"electrons_per_atom": 1.5, "centre_eV": -2.3, "lower_mark_eV": -4.1, "upper_mark_eV": -0.8}, "La 4f": {"electrons_per_atom": 0.2, "centre_eV": -1.59, "lower_mark_eV": -3.8, "upper_mark_eV": -0.4}, "Cr 3d": {"electrons_per_atom": 4.4, "centre_eV": -2.52, "lower_mark_eV": -4.4, "upper_mark_eV": -0.6}, "N 2p": {"electrons_per_atom": 4.0, "centre_eV": -2.36, "lower_mark_eV": -4.2, "upper_mark_eV": -0.7}}, "states_at_the_fermi_level_per_eV_per_atom": 0.22, "mean_states_per_eV_per_atom_in_ranges_from_the_fermi_level": {"−1.5 to 0 eV": 0.64, "−0.3 to 0 eV": 0.31, "0 to 0.3 eV": 0.22, "0 to 1.5 eV": 0.25}, "shares_at_the_fermi_level_percent": {"N 2p": 37, "Cr 3d": 34, "La 5d": 17, "La 4f": 4, "the rest": 8}, "states_at_the_fermi_level_per_eV_per_atom_of_its_element": {"La 5d": 0.11, "La 4f": 0.028, "Cr 3d": 0.45, "N 2p": 0.16}}, "structure": {"cell": {"a": 3.661, "b": 3.81, "c": 13.162}, "sites": [["La", "4i", 0, 0, 0.349], ["Cr", "2a", 0, 0, 0], ["N", "2d", 0.5, 0, 0.5], ["N", "4i", 0, 0, 0.16]], "relaxed_in": "r²SCAN", "starting_structure": "a guess, made by putting other elements into another crystal's structure, and relaxing or resizing it with learned potentials"}, "ground_state": {"method": "r²SCAN", "program": "our DFT code", "energy_above_hull_meV_per_atom": 43, "magnetic_order": "antiferromagnetic"}, "notes_on_the_results": {"notes": ["Within 1.5 eV of the Fermi level the density of states, per eV and atom and averaged over about 0.1 eV, is highest (1.16) at −1.05 eV. It stays above half of that from −1.33 to −0.78 eV. Within 1.5 eV of the Fermi level it is lowest (0.082) at +0.60 eV.", "The remaining notes are on the crystal's structure and ground state.", "Another structure of this formula, one from Alexandria in space group Cmce, lies 23 meV per atom below the crystal."]}, "run_times": {"this_property": ["Our DFT code, r²SCAN single point with density of states (12 atoms, 500 k-points, 3,240-point k-mesh for the density of states, spin-polarised): 60 s on 16 vCPUs (AMD EPYC)."]}}